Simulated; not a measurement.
{"formula": "PdPtSn4", "space_group": "P4/mmm", "property": "relaxed structure and formation energy", "method": {"name": "r²SCAN", "program": "our DFT code", "known_error": "On alloys and other crystals with few anions or none in our tests, it missed measured formation enthalpies by 0.05 eV per atom and volumes by 1.5% on average. Its competing phases and elements may have used any of our builds. Put on one zero, their energies agreed within 0.13 meV per atom in nine of ten, but about one magnetic run in fifty ended in another state."}, "notes": ["A learned potential took the relaxation's first steps, and DFT finished it. No distortion of lower symmetry was looked for, except any that an order of spins or orbitals brings, so the crystal may be unstable against one.", "The values with spin–orbit coupling rest on a further run, with no atom moved. All the others leave it out. In our tests on six compounds, our DFT code and VASP differed by 0.01 eV per atom on average in the coupling's effect on the formation energy.", "The hull is built from a list of measured and predicted phases of these elements, in the same method. Most of those were relaxed by a learned potential and then loosely by DFT, which in a few left the potential's cell as it was.", "In our tests the cohesive energies of 22 transition metals missed by 0.4 eV per atom on average, and a compound carries its elements' errors in proportion.", "The states at the Fermi level are averaged over about 0.1 eV.", "The formation energy is relative to fcc Pd (ferromagnetic in r²SCAN, unlike the real metal; the moments lower that metal by about 10 meV per Pd atom), fcc Pt and grey Sn.", "Our list of phases has no other structure of this formula, so none was compared.", "r²SCAN puts grey tin, the reference for Sn, about 0.1 eV per atom too far below white tin, the metal (against the real difference in Mehl et al., arXiv:2010.07168). So a metal's formation energy can be about 0.1 eV too high for each Sn atom, as our fit to measured intermetallics also finds, with a wide scatter. That changes its energy above the hull only where elemental Sn is a competing phase."], "values": {"formation_energy_eV_per_atom": -0.385, "energy_above_hull_meV_per_atom": 3, "cohesive_energy_eV_per_atom": 4.19, "band_gap_eV": 0.0, "states_at_fermi_level_per_eV_per_atom": 0.3, "unenhanced_sommerfeld_coefficient_mJ_per_K2_per_mol_of_atoms": 0.71, "density_g_per_cm3": 9.49, "volume_Å3_per_atom": 22.65, "magnetic_order": "none", "formation_energy_with_spin_orbit_eV_per_atom": -0.369, "band_gap_with_spin_orbit_eV": 0.0, "states_at_fermi_level_with_spin_orbit_per_eV_per_atom": 0.32, "dimensions_of_bonding": 3, "is_polar": false, "nearest_neighbours_Å": {"Pd–Sn": 2.8, "Pt–Sn": 2.81}, "neighbours": {"Pd": "8 Sn at 2.80 Å [cube]", "Pt": "8 Sn at 2.81 Å [cube]", "Sn": "2 Pd at 2.80 Å, 2 Pt at 2.81 Å and 6 Sn (1 at 3.23 and 5 at 3.24 Å)"}, "lowest_mixture_of_other_formulas": [{"formula": "Pd4PtSn10", "space_group": "R-3m", "share_of_atoms": 0.625, "formation_energy_eV_per_atom": -0.358, "structure_is_by_analogy": true}, {"formula": "PtSn2", "space_group": "Fm-3m", "share_of_atoms": 0.375, "formation_energy_eV_per_atom": -0.438, "structure_is_from": "the Materials Project"}], "energy_above_that_mixture_meV_per_atom": 3}, "structure": {"cell": {"a": 4.583, "c": 6.471}, "sites": [["Pd", "1a", 0, 0, 0], ["Pt", "1d", 0.5, 0.5, 0.5], ["Sn", "4i", 0, 0.5, 0.2495]], "relaxed_in": "r²SCAN", "before_relaxation": {"source": "a calculated one from the Alexandria database", "space_group": "P4/mmm", "cell": {"a": 4.602, "c": 6.594}, "sites": [["Pd", "1a", 0, 0, 0], ["Pt", "1d", 0.5, 0.5, 0.5], ["Sn", "4i", 0, 0.5, 0.2496]]}}, "notes_on_the_results": {"notes": ["The relaxed crystal is itself among the listed phases, one from Alexandria.", "No lower state came from starting with parallel or opposed spins."]}, "run_times": {"relaxation_and_ground_state": ["The learned potential PET-MAD, first guess at the structure, which DFT may not use (6 atoms): 15 s on 4 vCPUs (Intel Xeon).", "Our DFT code, r²SCAN single point, 10 runs: from 6 s (6 atoms, 64 k-points, spin-polarised) to 36 s (12 atoms, 128 k-points, spin-polarised, light settings) on 4 vCPUs (AMD EPYC), summing to 2.7 min.", "Our DFT code, r²SCAN relaxation (6 atoms, 256 k-points, 4 steps): 10 s on 4 vCPUs (AMD EPYC).", "Our DFT code, r²SCAN single point with band energies (6 atoms, 360 k-points, bands at 157 k-points): 17 s on 4 vCPUs (AMD EPYC).", "Our DFT code, r²SCAN single point with density of states (6 atoms, 245 k-points, 1,960-point k-mesh for the density of states): 13 s on 4 vCPUs (AMD EPYC).", "Our DFT code, r²SCAN+SOC single point with density of states (6 atoms, 245 k-points, 1,960-point k-mesh for the density of states): 21 s on 16 vCPUs (AMD EPYC).", "Together these used 20 vCPU-minutes."]}}